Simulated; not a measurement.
{"formula": "Hf2MoFe5B2", "space_group": "P4/mbm", "property": "orbital make-up of the electronic states", "method": {"name": "r²SCAN, with Löwdin's projections of the states", "program": "our DFT code", "known_error": "In our tests on 61 crystals, our DFT code and VASP agreed within 0.05 eV on a centre and 1 point on a share nine times in ten, but another choice of orbitals often changes a share by 10 to 60% of itself, and typically moves a centre by 0.1 eV, or by 0.3 for an early metal's d and 0.7 for a metal's p."}, "notes": ["Our DFT code projects the states on free atoms' orbitals, made orthogonal by Löwdin's method, and our own script averages over energy, so counts and shares are approximate.", "A shell's centre is the mean energy of the middle 80% of its filled states, over all its element's atoms, and its marks are the means around their 10% and 90% points. Its count includes its share of the bonds, so a formally empty shell has one too.", "Energies are from the Fermi level, and states are counted down to −12 eV, or −17 for Hf 5d, Mo 4d and B 2p. A shell may have gaps between its marks, so its centre is a mean and needn't be a level. Weight in a distant band can pull a mark far out, and the centre too.", "Densities of states are of both spins, and are converged to about 5%, except beside narrow peaks and in dips. Those at the Fermi level are averaged over about 0.1 eV, so beside a steep edge they take in its tail.", "The rest of the states lies in shells that aren't named, such as most elements' outer s, or in no orbital, as between the atoms. Most metals' empty p shells aren't projected on, so their neighbours' counts and shares take in part of that weight.", "These states are calculated without spin–orbit coupling, which would split Hf 5d.", "The remaining notes are on the crystal's structure and ground state.", "r²SCAN puts the magnetic metals Cr, Fe and Co too low in energy beside many of their compounds, so one that has been made can seem unstable, most of all where that element is among its competing phases."], "caution": "The crystal's structure or ground state is in some doubt; see the notes after the results.", "values": {"filled_shells": {"Hf 5d": {"electrons_per_atom": 3.1, "centre_eV": -2.76, "lower_mark_eV": -6.0, "upper_mark_eV": -0.8}, "Mo 4d": {"electrons_per_atom": 5.2, "centre_eV": -3.07, "lower_mark_eV": -4.7, "upper_mark_eV": -1.4}, "Fe 3d": {"electrons_per_atom": 6.9, "centre_eV": -1.94, "lower_mark_eV": -4.1, "upper_mark_eV": -0.5}, "B 2p": {"electrons_per_atom": 2.7, "centre_eV": -3.95, "lower_mark_eV": -6.2, "upper_mark_eV": -1.5}}, "states_at_the_fermi_level_per_eV_per_atom": 0.3, "mean_states_per_eV_per_atom_in_ranges_from_the_fermi_level": {"−1.5 to 0 eV": 1.21, "−0.3 to 0 eV": 0.57, "0 to 0.3 eV": 0.27, "0 to 1.5 eV": 0.66}, "shares_at_the_fermi_level_percent": {"Fe 3d": 70, "Hf 5d": 9, "B 2p": 5, "Mo 4d": 4, "the rest": 12}, "states_at_the_fermi_level_per_eV_per_atom_of_its_element": {"Hf 5d": 0.13, "Mo 4d": 0.12, "Fe 3d": 0.41, "B 2p": 0.08}}, "structure": {"cell": {"a": 8.804, "c": 2.986}, "sites": [["Hf", "4g", 0.1749, 0.6749, 0], ["Mo", "2a", 0, 0, 0], ["Fe", "2c", 0, 0.5, 0.5], ["Fe", "8j", 0.068, 0.219, 0.5], ["B", "4g", 0.3813, 0.8813, 0]], "relaxed_in": "r²SCAN", "starting_structure": "a calculated one from the Alexandria database"}, "ground_state": {"method": "r²SCAN", "program": "our DFT code", "energy_above_hull_meV_per_atom": 186, "magnetic_order": "antiferromagnetic", "kind_of_order_is_decided_in_this_method": false}, "notes_on_the_results": {"notes": ["Within 1.5 eV of the Fermi level the density of states, per eV and atom and averaged over about 0.1 eV, is highest (1.55) at −1.10 eV. Within 1.5 eV of the Fermi level it is lowest (0.25) at +0.10 eV.", "The remaining notes are on the crystal's structure and ground state.", "The magnetic order is undecided, since the lowest states are too close to rank with confidence. DFT often gives a metal weak moments that the real one lacks, so this one's may not be real."]}, "run_times": {"this_property": ["Our DFT code, r²SCAN single point with density of states (20 atoms, 192 k-points, 1,408-point k-mesh for the density of states, spin-polarised): 15 min on 16 vCPUs (AMD EPYC)."]}}